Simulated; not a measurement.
{"formula": "SmH2", "space_group": "Fm-3m", "property": "relaxed structure and formation energy", "method": {"name": "r²SCAN", "program": "our DFT code", "known_error": "On compounds of trivalent lanthanides with 4f in the core in our tests, it missed measured volumes by 1.5% and five formation enthalpies by 0.1 eV per atom on average. Its competing phases and elements may have used any of our builds. Put on one zero, their energies agreed within 0.13 meV per atom in nine of ten, but about one magnetic run in fifty ended in another state."}, "notes": ["A learned potential took the relaxation's first steps, and DFT finished it. No distortion of lower symmetry was looked for, except any that an order of spins or orbitals brings, so the crystal may be unstable against one.", "The hull is built from a list of measured and predicted phases of these elements, in the same method. Most of those were relaxed by a learned potential and then loosely by DFT, which in a few left the potential's cell as it was.", "The states at the Fermi level are averaged over about 0.1 eV.", "The formation energy leaves out zero-point energy, which matters with so much hydrogen.", "The formation energy is relative to rhombohedral Sm and H₂ molecules.", "Our list of phases has no other structure of this formula, so none was compared.", "Sm is calculated as trivalent, with its 4f electrons held in the core, so their moment and levels are left out. Its PAW file is pslibrary's, regenerated with an added f projector that was set by agreement with VASP.", "Holding 4f in the core leaves false steps in formation energy from one lanthanide to the next. The energy above the hull mostly cancels these steps. A frozen 4f shell overstates the lanthanides' contraction."], "structure": {"cell": {"a": 5.372}, "sites": [["Sm", "4a", 0, 0, 0], ["H", "8c", 0.25, 0.25, 0.25]], "relaxed_in": "r²SCAN", "before_relaxation": {"source": "a measured one from the Crystallography Open Database", "space_group": "Fm-3m", "cell": {"a": 5.376}, "sites": [["Sm", "4a", 0, 0, 0], ["H", "8c", 0.25, 0.25, 0.25]]}}, "values": {"formation_energy_eV_per_atom": -0.771, "energy_above_hull_meV_per_atom": 0, "band_gap_eV": 0.0, "states_at_fermi_level_per_eV_per_atom": 0.23, "unenhanced_sommerfeld_coefficient_mJ_per_K2_per_mol_of_atoms": 0.55, "density_g_per_cm3": 6.53, "volume_Å3_per_atom": 12.92, "magnetic_order_without_4f_moments": "none", "dimensions_of_bonding": 3, "is_polar": false, "nearest_neighbours_Å": {"Sm–H": 2.33}, "neighbours": {"Sm": "8 H at 2.33 Å and 12 Sm at 3.80 Å [SmH₈ cube]", "H": "4 Sm at 2.33 Å"}, "lowest_mixture_of_other_formulas": [{"formula": "Sm10H21", "space_group": "P-1", "share_of_atoms": 0.984, "formation_energy_eV_per_atom": -0.76, "structure_is_by_analogy": true}, {"formula": "Sm", "share_of_atoms": 0.016}], "energy_above_that_mixture_meV_per_atom": -24}, "measured": ["Measured at an unlisted temperature: a = 5.376 Å (Wyckoff, Crystal Structures, volume 1, 1963; COD 9009040). The relaxed volume is 0.2% smaller.", "The measured magnetic order is antiferromagnetic, from the magnetic susceptibility, at low temperature (Żogal, Physica Status Solidi (b), 1983). The calculation holds the 4f electrons of Sm in the core, and so leaves out their moments.", "The measured Néel temperature is 9 K, from the magnetic susceptibility (Żogal, Physica Status Solidi (b), 1983). The calculation holds the 4f electrons of Sm in the core, and so leaves out their moments.", "A real order can be non-collinear, or repeat over a longer distance than any of the few arrangements that are calculated.", "Measured: density 6.52 g/cm³.", "Measured: formation enthalpy -187.4 kJ/mol (single crystal, 298 K).", "Measured: formation enthalpy -223.8 kJ/mol, or -0.7733 eV/atom.", "Measured: volume 12.95 Å³/atom (diffraction)."], "notes_on_the_results": {"notes": ["Through its 8 H, Sm shares edges with 12 Sm.", "The relaxed crystal is itself among the listed phases, one from the Materials Project, and the Materials Project or the COD lists a sample in its space group.", "No lower state came from starting with parallel spins."]}, "run_times": {"relaxation_and_ground_state": ["Our DFT code, r²SCAN single point, 4 runs (3 atoms): from 3 s (9×9×9 k-mesh, spin-polarised, light settings) to 5 s (6×6×6 k-mesh, spin-polarised) on 4 vCPUs (AMD EPYC), summing to 14 s.", "Our DFT code, r²SCAN relaxation, 2 runs (3 atoms, 6 steps): 6 s (1,024 k-points) and 10 s (5,488 k-points) on 4 vCPUs (AMD EPYC).", "Our DFT code, r²SCAN single point with band energies (3 atoms, 11×11×11 k-mesh, bands at 177 k-points): 3 s on 4 vCPUs (AMD EPYC).", "Together these used 2.2 vCPU-minutes."]}}